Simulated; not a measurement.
{"formula": "MgCl2·10H2O", "space_group": "C2/m", "property": "spin–orbit splittings at the band edges", "method": {"name": "r²SCAN with spin–orbit coupling", "program": "dft", "known_error": "In our tests on 11 semiconductors with no atom heavier than tellurium, r²SCAN's split-off energies were typically 5% under the measured ones (in Carrier and Wei, arXiv:cond-mat/0403409), while its gaps are usually too narrow, and its spin splittings have had only one test against measurement (Sakano et al., arXiv:1205.3005)."}, "notes": ["The bands, and so the gap, were made self-consistent with spin–orbit coupling, with no atom moved.", "The crystal has an inversion, which with time reversal keeps every level twofold, so no band's spins are split.", "Coordinates of k are in the reciprocal axes of the conventional cell.", "The remaining notes are on the crystal's structure and ground state.", "In a crystal of molecules, the gap in r²SCAN+rVV10 was typically 35 to 45% narrower than by G₀W₀ in our tests."], "values": {"r²SCAN_gap_without_the_coupling_eV": 5.66, "r²SCAN_gap_with_the_coupling_eV": 5.66, "valence_top_at": "near k = (0.67, 0, 0.08)", "conduction_bottom_at": "Γ", "valence_spin_splitting_meV": 0, "valence_spin_splitting_coefficient_α_eV_Å": 0, "conduction_spin_splitting_meV": 0, "conduction_spin_splitting_coefficient_α_eV_Å": 0}, "structure": {"cell": {"a": 10.521, "b": 7.475, "c": 7.856, "beta": 117.05}, "sites": [["Mg", "2a", 0, 0, 0], ["O", "4h", 0, 0.2428, 0.5], ["O", "4i", 0.0614, 0, 0.7861], ["O", "4i", 0.3903, 0, 0.0843], ["O", "8j", 0.1547, 0.1963, 0.1296], ["H", "4i", 0.3163, 0, 0.126], ["H", "4i", 0.4825, 0, 0.1989], ["H", "8j", 0.0472, 0.1016, 0.7], ["H", "8j", 0.0739, 0.3223, 0.4993], ["H", "8j", 0.1435, 0.3063, 0.0548], ["H", "8j", 0.1825, 0.2379, 0.2588], ["Cl", "4i", 0.296, 0, 0.5585]], "relaxed_in": "r²SCAN+rVV10", "starting_structure": "a calculated one from the Materials Cloud three-dimensional crystals database, as copied in the data set Massive Atomic Diversity"}, "ground_state": {"method": "r²SCAN+rVV10", "program": "dft", "energy_above_hull_meV_per_atom": 1, "magnetic_order": "none"}, "notes_on_the_results": {"notes": ["Without the coupling, neither edge is a threefold level that lies clear of the other bands, so no split-off energy is given."]}, "run_times": {"this_property": ["r²SCAN single point (33 atoms, 36 k-points): 8 s on 4 vCPUs (AMD EPYC).", "r²SCAN single point (33 atoms, 144 k-points): 8 s on 16 vCPUs (AMD EPYC).", "r²SCAN single point with band energies (33 atoms, 36 k-points, bands at 79 k-points): 7 s on 16 vCPUs (AMD EPYC).", "r²SCAN single point with band energies (33 atoms, 36 k-points, bands at 10 k-points): 11 s on 4 vCPUs (AMD EPYC).", "r²SCAN+SOC single point with band energies (33 atoms, 36 k-points, with a search for the band edges over many further k-points): 21 s on 16 vCPUs (Intel Xeon).", "Together these used 11 vCPU-minutes."]}}